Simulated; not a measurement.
{"formula": "Na3TcBr7", "space_group": "Cm", "property": "band gap", "method": {"name": "HSE06, without phonons or spin–orbit coupling", "program": "dft", "known_error": "In our one test on a magnet of a 4d or 5d metal HSE06's gap was about 2 eV wider than the measured one, and in 44 magnetic insulators of 3d metals it missed by 0.7 eV on average."}, "notes": ["Whether the gap is direct is judged in the zone of the magnetic cell, which is twice as large as the crystal's primitive cell and folds its bands.", "The remaining notes are on the crystal's structure and ground state.", "r²SCAN+rVV10 can choose the wrong magnetic order, or give one to a crystal that really has none."], "caution": "The crystal's structure or ground state is in some doubt; see the notes after the results.", "values": {"band_gap_eV": 2.3, "gap_type": "direct", "least_direct_gap_eV": 2.3}, "structure": {"cell": {"a": 9.666, "b": 9.953, "c": 6.726, "beta": 104.96}, "sites": [["Na", "2a", 0, 0, 0], ["Na", "4b", 0.0267, 0.2752, 0.4727], ["Tc", "2a", 0.5225, 0, 0.9694], ["Br", "2a", 0.3664, 0, 0.218], ["Br", "2a", 0.6818, 0, 0.7194], ["Br", "2a", 1.0251, 0, 0.4378], ["Br", "4b", 0.1793, 0.318, 0.1677], ["Br", "4b", 0.3659, 0.182, 0.7668]], "relaxed_in": "r²SCAN+rVV10", "starting_structure": "a calculated one from the Alexandria database"}, "ground_state": {"method": "r²SCAN+rVV10", "program": "dft", "energy_above_hull_meV_per_atom": 57, "band_gap_eV": 1.52, "magnetic_order": "antiferromagnetic"}, "notes_on_the_results": {"notes": ["The remaining notes are on the crystal's structure and ground state.", "The crystal's relaxation moved far from the starting structure.", "The crystal's strongest bonds, judged by their lengths, formed layers before its relaxation, and now form a three-dimensional network."]}, "run_times": {"this_property": ["HSE06 single point with band energies (22 atoms, 16 k-points, bands at 5 k-points, spin-polarised): 94 s on 32 vCPUs (Intel Xeon)."]}}